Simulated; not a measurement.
{"material": "AlN with Zn on 16.7% of the cation sites and Zr on 16.7% of the cation sites, stress-free", "wanted": "its permittivity, stiffness and piezoelectric constants", "series": ["AlN with 8 X on cation sites and 8 Zr on cation sites, in a cell of 48 formula units, stress-free: the element X changes", "AlN with 8 Zn on cation sites and 8 X on cation sites, in a cell of 48 formula units, stress-free: the element X changes", "AlN with n Zn on cation sites and n Zr on cation sites, in a cell of 48 formula units, stress-free: the number n changes"], "method": "Plane-wave PAW DFT in our DFT code, at 0 K, in a neutral periodic cell of 48 formula units, Al32Zn8Zr8N48, with a smooth cutoff centred at 570 eV (510 in HSE06). Structures were searched with the learned potential PET-MAD, and relaxed on the forces of r²SCAN+rVV10. The cations are in one fixed quasi-random arrangement. The cell's a and c are relaxed, and it keeps its hexagonal shape. Values in r²SCAN, PBEsol, LDA and HSE06 are each relaxed again in that functional, on its own lattice. Gaps are between the last filled and the first empty level on four k-points that include Γ, after a search for lower electronic states. Optical permittivities and Born charges are by perturbation theory, on k-points that our DFT code refines. The ions' harmonic response, the stiffness and the Berry phases are by finite differences on the k-point (¼, ¼, ¼), and in HSE06 on those four points.", "definitions": "Permittivities are relative and at fixed strain, stiffnesses are at fixed field, and piezoelectric constants are the proper ones. All are those of one domain, with no part from moving walls, hopping defects or a change of phase. Axis 3 is c, from a cation to the anion that it bonds along c, and the tensors are averaged about it. d33f = e33/C33 and e31f = e31 − e33·C13/C33 are a clamped film's, kt² = e33²/(e33² + ε₀·ε33·C33), and the sound speed is the longitudinal one at open circuit. The effective polar frequency is that at which one vibration with all the Born charges' strength would give the ions' part of the permittivity. The shifts are means along axis 3, for a field or a strain along it, and linearity is tested only there. Coordinations are Hoppe's effective ones.", "known_errors": ["Mean errors of r²SCAN+rVV10 against measurements at room temperature, with marks that were set beforehand: undoped wurtzites' stiffness, 5% on 15 values (mark 10%); undoped wurtzites' piezoelectric constants, 17% on 6 values (mark 20%); undoped wurtzites' static permittivity, 8% on 5 values (mark 15%); AlScN's stiffness, 5% on 14 values (mark 10%) and 8% on 6 changes with doping (mark 50%); AlScN's piezoelectric constants e, 10% on 11 values (mark 20%) and 22% on 2 changes with doping (mark 50%); AlScN's piezoelectric constants d, 13% on 7 values (mark 30%); d33 in wurtzite alloys other than AlScN, 57% on 4 values (mark 30%), which misses; their gain in d33, 37% on 6 changes with doping (mark 50%); AlN alloys' coupling, 36% on 7 values (mark 30%) and 65% on 2 changes with doping (mark 50%), which misses; AlN alloys' sound speed, 6% on 5 values (mark 7%) and 20% on 3 changes with doping (mark 50%); AlN alloys' static permittivity, 19% on 8 values (mark 20%); wurtzites' optical permittivity, 12% on 11 values (mark 10%) and 37% on 5 changes with doping (mark 50%), which misses.", "For AlN and its alloys alone, the sizes were off by these amounts: static permittivity −35 to +15% (9 values); constants e −13 to +24% (14 values); constants d −22 to +28% (9 values); coupling −4 to +94% (7 values); stiffness −16 to +14% (19 values); optical permittivity −6 to −3% (3 values).", "Most alloys' measured values are films' or resonators', and laboratories differ by up to about half, so that error may not all be the method's. Strained films, GaN's piezoelectric constants and hosts other than AlN, GaN and ZnO weren't checked against measurements.", "Against denser k-meshes, in three alloys, the semilocal permittivities, stiffnesses and e33 moved by 0.2% at most, and the shears' e by under 2%.", "In 8 polar cells VASP, along our DFT code's patterns of shifts, differed on average by 12.6% in the ions' part of ε33, 1.2% in e33 and 0.3% in C33.", "In 12 nitride alloys, the standard deviation between two or three quasi-random arrangements was 0 to 8% in e33, 1 to 12% in d33f and 0 to 5% in ε33."], "phases": {"wurtzite": {"static_permittivity_33": {"r²SCAN+rVV10": 13.79, "r²SCAN": 13.9, "PBEsol": 14.91, "LDA": 14.53, "HSE06": 13.75}, "static_permittivity_11": {"r²SCAN+rVV10": 10.07, "r²SCAN": 10.1, "PBEsol": 10.69, "LDA": 10.47, "HSE06": 9.87}, "optical_permittivity_33": {"r²SCAN+rVV10": 5.43, "r²SCAN": 5.4, "PBEsol": 5.99, "LDA": 5.9, "HSE06": 5.14}, "optical_permittivity_11": {"r²SCAN+rVV10": 5.24, "r²SCAN": 5.21, "PBEsol": 5.75, "LDA": 5.68, "HSE06": 4.97}, "e33_C_per_m2": {"r²SCAN+rVV10": 2.09, "r²SCAN": 2.01, "PBEsol": 2.22, "LDA": 2.32, "HSE06": 2.1}, "e31_C_per_m2": {"r²SCAN+rVV10": -0.68, "r²SCAN": -0.65, "PBEsol": -0.71, "LDA": -0.76, "HSE06": -0.66}, "e15_C_per_m2": {"r²SCAN+rVV10": -0.33, "r²SCAN": -0.3, "PBEsol": -0.34, "LDA": -0.36, "HSE06": -0.31}, "d33_pm_per_V": {"r²SCAN+rVV10": 12.3, "r²SCAN": 11.7, "PBEsol": 15.1, "LDA": 15.4, "HSE06": 12.6}, "d31_pm_per_V": {"r²SCAN+rVV10": -4.8, "r²SCAN": -4.5, "PBEsol": -5.9, "LDA": -6.0, "HSE06": -4.8}, "d15_pm_per_V": {"r²SCAN+rVV10": -3.5, "r²SCAN": -3.3, "PBEsol": -4.0, "LDA": -4.1, "HSE06": -3.2}, "d33f_pm_per_V": {"r²SCAN+rVV10": 7.85, "r²SCAN": 7.55, "PBEsol": 9.18, "LDA": 9.16, "HSE06": 8.11}, "e31f_C_per_m2": {"r²SCAN+rVV10": -1.65, "r²SCAN": -1.56, "PBEsol": -1.83, "LDA": -1.96, "HSE06": -1.65}, "thickness_coupling_kt2_percent": {"r²SCAN+rVV10": 11.8, "r²SCAN": 11.0, "PBEsol": 13.4, "LDA": 14.2, "HSE06": 12.3}, "C33_GPa": {"r²SCAN+rVV10": 266, "r²SCAN": 266, "PBEsol": 242, "LDA": 254, "HSE06": 259}, "C11_GPa": {"r²SCAN+rVV10": 314, "r²SCAN": 313, "PBEsol": 296, "LDA": 311, "HSE06": 315}, "C12_GPa": {"r²SCAN+rVV10": 144, "r²SCAN": 140, "PBEsol": 140, "LDA": 149, "HSE06": 142}, "C13_GPa": {"r²SCAN+rVV10": 124, "r²SCAN": 120, "PBEsol": 122, "LDA": 131, "HSE06": 122}, "C44_GPa": {"r²SCAN+rVV10": 93, "r²SCAN": 93, "PBEsol": 85, "LDA": 89, "HSE06": 95}, "sound_speed_along_c_km_per_s": {"r²SCAN+rVV10": 8.42, "r²SCAN": 8.4, "PBEsol": 8.12, "LDA": 8.25, "HSE06": 8.36}, "gap_eV": {"r²SCAN+rVV10": 2.16, "r²SCAN": 2.18, "PBEsol": 1.83, "LDA": 1.78, "HSE06": 3.08}, "lattice_constants_A": {"r²SCAN+rVV10": [3.221, 5.06], "r²SCAN": [3.225, 5.072], "PBEsol": [3.225, 5.055], "LDA": [3.2, 5.011], "HSE06": [3.225, 5.056]}, "what_explains_them_in_r²SCAN+rVV10": {"c_over_a": 1.571, "mean_u": 0.3875, "least_and_most_buckling_of_a_column_A": [0.34, 0.67], "volume_per_cation_site_A3": 22.73, "density_g_per_cm3": 4.245, "by_element": {"Al": {"coordination": 3.9, "bond_A": 1.899, "bader_charge_e": 2.49, "born_charge_11_33_e": [2.64, 2.77], "shift_against_N_pm_per_MV_per_cm": 0.26, "shift_against_N_pm_per_percent_of_strain": 0.94}, "Zn": {"coordination": 3.9, "bond_A": 2.037, "bader_charge_e": 1.09, "born_charge_11_33_e": [1.83, 1.96], "shift_against_N_pm_per_MV_per_cm": 0.37, "shift_against_N_pm_per_percent_of_strain": 1.06}, "Zr": {"coordination": 4.0, "bond_A": 2.064, "bader_charge_e": 2.29, "born_charge_11_33_e": [3.93, 4.31], "shift_against_N_pm_per_MV_per_cm": 0.59, "shift_against_N_pm_per_percent_of_strain": 2.57}, "N": {"coordination": 3.8, "bond_A": 1.938, "bader_charge_e": -2.23, "born_charge_11_33_e": [-2.72, -2.89]}}, "largest_shear_stress_that_the_held_shape_leaves_GPa": 0.9, "effective_polar_frequency_11_33_per_cm": [582, 468], "ions'_part_of_the_permittivity_33": {"linear": 8.36, "between fields of ±1 MV/cm": 8.35}, "with_the_ions_clamped": {"e33_C_per_m2": -0.62, "C33_GPa": 408}, "ions'_part_of_e33_C_per_m2": {"linear": 2.71, "between strains of ±0.5%": 2.71}}}}, "changes": {"from": "AlN, stress-free", "the wurtzite phase's static permittivity along c": {"r²SCAN+rVV10": 4.64, "r²SCAN": 4.73, "PBEsol": 5.12, "LDA": 5.0, "HSE06": 4.6, "methods_agree_on_the_sign": "yes"}, "the wurtzite phase's e33, in C/m²": {"r²SCAN+rVV10": 0.58, "r²SCAN": 0.55, "PBEsol": 0.63, "LDA": 0.68, "HSE06": 0.57, "methods_agree_on_the_sign": "yes"}, "the wurtzite phase's d33 with its plane clamped, in pm/V": {"r²SCAN+rVV10": 3.93, "r²SCAN": 3.74, "PBEsol": 4.7, "LDA": 4.73, "HSE06": 4.09, "methods_agree_on_the_sign": "yes"}, "the wurtzite phase's thickness coupling kt², in %": {"r²SCAN+rVV10": 5.0, "r²SCAN": 4.6, "PBEsol": 5.8, "LDA": 6.3, "HSE06": 5.2, "methods_agree_on_the_sign": "yes"}, "the wurtzite phase's C33, in GPa": {"r²SCAN+rVV10": -118, "r²SCAN": -118, "PBEsol": -112, "LDA": -117, "HSE06": -122, "methods_agree_on_the_sign": "yes"}}, "r²SCAN+rVV10_structure_of_the_wurtzite_phase": {"cell_A": [[9.662, 0.0, 0.0], [0.0, 11.156, 0.0], [0.0, 0.0, 10.12]], "fractional_positions": {"Al": "0.9923 0.0099 0.9997; 0.1647 0.2417 0.0016; 0.0021 0.1616 0.2506; 0.9932 0.0069 0.5022; 0.1612 0.2466 0.5037; 0.9984 0.1691 0.7501; 0.1679 0.4084 0.7489; 0.9995 0.6754 0.2601; 0.1628 0.9303 0.2504; 0.9960 0.4976 0.5161; 0.9866 0.6679 0.7477; 0.1636 0.9358 0.7527; 0.3301 0.1658 0.2549; 0.5040 0.4020 0.2506; 0.5057 0.2435 0.5057; 0.3370 0.4916 0.0030; 0.5053 0.7547 0.9906; 0.5018 0.9284 0.2563; 0.5116 0.7570 0.5075; 0.4992 0.9167 0.7484; 0.8310 0.2392 0.9943; 0.6667 0.1573 0.2550; 0.6689 0.9978 0.5006; 0.8327 0.2442 0.5067; 0.6702 0.1594 0.7437; 0.8256 0.4107 0.7479; 0.6594 0.4996 0.9909; 0.8357 0.9255 0.2552; 0.6716 0.4996 0.5116; 0.8315 0.7555 0.5053; 0.6686 0.6686 0.7538; 0.8332 0.9209 0.7510", "Zn": "0.1654 0.4052 0.2542; 0.3403 0.9988 0.0044; 0.3406 0.0089 0.4996; 0.3310 0.1602 0.7426; 0.5032 0.4129 0.7466; 0.3427 0.6661 0.7566; 0.6676 0.9912 0.0004; 0.8242 0.7632 0.9995", "Zr": "0.9990 0.4947 0.9873; 0.1578 0.7640 0.9759; 0.1719 0.7629 0.5145; 0.5002 0.2424 0.9856; 0.3329 0.6692 0.2252; 0.3364 0.4914 0.4961; 0.8370 0.4084 0.2529; 0.6718 0.6713 0.2418", "N": "0.9973 0.0034 0.1902; 0.1624 0.2378 0.1887; 0.9952 0.1685 0.4391; 0.1488 0.4135 0.4532; 0.9967 0.0066 0.6885; 0.1527 0.2524 0.6878; 0.9979 0.1730 0.9397; 0.1803 0.4073 0.9397; 0.9987 0.5165 0.1929; 0.1516 0.7629 0.1947; 0.9953 0.6627 0.4516; 0.1493 0.9258 0.4362; 0.9965 0.4984 0.7072; 0.1528 0.7594 0.7210; 0.9867 0.6649 0.9317; 0.1544 0.9384 0.9378; 0.3331 0.0011 0.2099; 0.5040 0.2412 0.1982; 0.3326 0.1871 0.4402; 0.5230 0.4087 0.4383; 0.3321 0.9844 0.6920; 0.5122 0.2419 0.6899; 0.3205 0.1670 0.9441; 0.4982 0.4241 0.9481; 0.3447 0.4863 0.1970; 0.5049 0.7688 0.1824; 0.3484 0.6746 0.4371; 0.5146 0.9112 0.4399; 0.3213 0.4974 0.6930; 0.5115 0.7511 0.6913; 0.3389 0.6603 0.9778; 0.4988 0.9071 0.9317; 0.6692 0.9988 0.2046; 0.8329 0.2352 0.1862; 0.6713 0.1642 0.4431; 0.8346 0.4150 0.4571; 0.6685 0.9971 0.6874; 0.8332 0.2487 0.6918; 0.6796 0.1617 0.9288; 0.8167 0.4058 0.9424; 0.6601 0.4901 0.1840; 0.8462 0.7616 0.2059; 0.6712 0.6642 0.4480; 0.8359 0.9176 0.4451; 0.6783 0.5075 0.6942; 0.8308 0.7535 0.6915; 0.6599 0.6614 0.9457; 0.8462 0.9243 0.9333"}}, "run_times": ["one phase's search with PET-MAD, and its r²SCAN+rVV10 relaxations in our DFT code, 2 runs (96 atoms): 192 to 258 s each on 8 vCPUs (AMD EPYC).", "r²SCAN+rVV10 relaxations and responses to fields and strains, for 1 phase, in our DFT code (96 atoms): 702 s on 16 vCPUs (AMD EPYC).", "the phases relaxed again in r²SCAN, in our DFT code, with steps from PET-MAD (96 atoms): 35 s on 8 vCPUs (AMD EPYC).", "r²SCAN relaxations and responses to fields and strains, for 1 phase, in our DFT code (96 atoms): 729 s on 16 vCPUs (Intel Xeon).", "the phases relaxed again in PBEsol, in our DFT code, with steps from PET-MAD (96 atoms): 41 s on 8 vCPUs (AMD EPYC).", "PBEsol relaxations and responses to fields and strains, for 1 phase, in our DFT code (96 atoms): 466 s on 16 vCPUs (AMD EPYC).", "the phases relaxed again in LDA, in our DFT code, with steps from PET-MAD (96 atoms): 60 s on 8 vCPUs (AMD EPYC).", "LDA relaxations and responses to fields and strains, for 1 phase, in our DFT code (96 atoms): 302 s on 16 vCPUs (AMD EPYC).", "HSE06 relaxations and responses to fields and strains, for 1 phase, in our DFT code (96 atoms): 153 s on one H200."]}